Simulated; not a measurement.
{"reaction": "Zr(nPr)4 → ZrH(nPr)3 + propene", "what": "β-Hydride elimination from nPr in tetrapropylzirconium, in the gas", "ligands": {"nPr": "propyl"}, "about": "Each species is calculated as one uncharged molecule in vacuum, in its lowest form found, whatever its form in a real solid, liquid or vapour. Molecules are chosen to fill series, and some have never been made.", "series": ["β-Hydride elimination from nPr in M(nPr)4, in the gas", "β-Hydride elimination from X in ZrX4, in the gas", "β-Hydride elimination from nPr in Zr(nPr)Z3, in the gas"], "method": {"program": "The DFT code, in Gaussian basis sets, with all electrons and scalar relativity (X2C).", "structures": "Shapes, conformers and spins were searched with the learned potential OrbMol-v2. The lowest few of each spin were then relaxed in PBE0-D3(BJ), which also gave the harmonic vibrations. That used x2c-TZVPPall on C and H, and the energies' basis on other atoms.", "energies": "Single points on those structures, each with a search for lower electronic states, in x2c-TZVPPall (quadruple zeta from K on) with added diffuse functions, and with no counterpoise correction. Open shells are unrestricted, and so is a singlet where that lowers it. Each species has the spin that is lowest in ωB97M-V, which is the main method. ωB97M(2) is a double hybrid.", "CCSD(T)": "On restricted Hartree–Fock orbitals, in x2c-TZVPPall, plus MP2's change on going to x2c-QZVPPall with added diffuse functions. Hf to Hg instead have cc-pwCVTZ-PP and cc-pwCVQZ-PP, with core potentials. The valence is correlated, with any shells just under it, and the rest is frozen. It isn't extrapolated to a complete basis.", "thermal_terms": "An ideal gas at 1 bar, of rigid rotors with PBE0-D3(BJ)'s unscaled harmonic vibrations. The entropy of modes under about 100 cm⁻¹ is damped by Grimme's formula. Only one conformer counts, so entropies and free energies of floppy molecules are rough. All the methods share these terms, and the spin–orbit shift.", "charges_and_bond_orders": "Intrinsic charges and spin populations come from the DFT code's own form of intrinsic atomic orbitals, and bond orders are Wiberg–Mayer indices in similar orbitals.", "spin_orbit_coupling": "Its shift is that of self-consistent two-component PBE0, in a triple-zeta basis with spin–orbit core potentials on heavy atoms. A light degenerate radical has its first-order lowering instead, and a free F, Cl or Br atom has its hydride's shift plus that lowering (an atom's from the DFT code's built-in PBE atom)."}, "check_against_measurements": "This kind of step is unchecked, as the check had no such case. On 16 measured enthalpies of reductive elimination (of H2, CH4, SiH4 or a halogen, mostly from groups 13 and 14), ωB97M-V is off by a mean of 11 kJ/mol (3.7%), and passes the marks that were set beforehand.", "check_of_the_search": "Of 139 random reactions that were searched again, with 2.5 times the effort and other random starts, 0 of 263 species and 2 of 32 saddles came out over 4 kJ/mol lower. The largest fall in a barrier was 41 kJ/mol (13%). The reaction enthalpies moved by a mean of 0.1 kJ/mol (0.04%). That leaves out 1 whose repeat hadn't ended.", "products_less_reactants": {"enthalpy_at_298_K_kJ_per_mol": {"ωB97M-V": 111.1, "PBE0-D3(BJ)": 120.5, "r²SCAN-D4": 114.4, "ωB97M(2)": 112.6, "CCSD(T)": 111.2}, "agreement": "The 5 values agree on its sign. They span 9 kJ/mol, or 8% of ωB97M-V's.", "its_parts_kJ_per_mol": {"ωB97M-V electronic energy": 127.3, "spin–orbit shift": 0.0, "PBE0-D3(BJ) zero-point energy": -15.4, "heating to 298 K": -0.8}, "PBE0-D3(BJ)_entropy_at_298_K_J_per_mol_K": 164, "ωB97M-V_Gibbs_energy_at_1_bar_kJ_per_mol": {"298 K": 62, "500 K": 26, "700 K": -11}, "D3(BJ)_dispersion's_part_of_PBE0's_value_kJ_per_mol": 16.3}, "barrier": {"path": "One step, in the reactant's spin, in which a hydrogen moves from the ligand's β carbon to the centre, through a four-membered ring. No other mechanism was searched, and one may be faster.", "search": "It's the lowest found in 48 tries with the learned potential OrbMol-v2, refined in ωB97M-V. Only the potential's own saddle, which lies close by, was followed downhill to both sides.", "check_against_measurements": "This reaction counts as unchecked, as the check had too few cases like it. A check on 9 measured activation energies (of β-hydride elimination from alkyls of B, Al and Ga, and of the decay of SiH4, Si2H6 and GeH4) missed its marks, as only 5 gave a saddle in PBE0. With ωB97M-V added for such saddles, 9 of the same cases give one, and ωB97M-V is off by a mean of 10 kJ/mol (6.3%), and most on Si2H6, whose saddle lies under its products. Its changes between like molecules are 83% off, and too few are clear for a verdict.", "notes": ["PBE0-D3(BJ) gave no saddle here that could be followed down to both sides, so for this barrier the structures and vibrations of the saddle and the reactants are ωB97M-V's.", "In enthalpy the saddle lies below the separate products, so parting those takes more than this barrier."], "from_the_separate_reactants_to_the_saddle_without_tunnelling": {"enthalpy_at_298_K_kJ_per_mol": {"ωB97M-V": 87.2, "PBE0-D3(BJ)": 93.9, "r²SCAN-D4": 87.7, "ωB97M(2)": 87.4, "CCSD(T)": 87.4}, "agreement": "The 5 values agree on its sign. They span 7 kJ/mol, or 8% of ωB97M-V's.", "its_parts_kJ_per_mol": {"ωB97M-V electronic energy": 97.9, "spin–orbit shift": 0.1, "ωB97M-V zero-point energy": -6.4, "heating to 298 K": -4.5}, "ωB97M-V_entropy_at_298_K_J_per_mol_K": -39, "ωB97M-V_Gibbs_energy_at_1_bar_kJ_per_mol": {"298 K": 99, "500 K": 103, "700 K": 107}, "D3(BJ)_dispersion's_part_of_PBE0's_value_kJ_per_mol": -6.5}, "saddle_in_ωB97M-V_with_PBE0's_charges_and_orders": {"imaginary_wavenumber_cm⁻¹": 209, "breaking": [{"bond": "C–H", "length_Å": 1.927, "order": 0.19}, {"bond": "Zr–C", "length_Å": 2.502, "order": 0.34}], "forming": [{"bond": "Zr–H", "length_Å": 1.881, "order": 0.6}], "moving_hydrogen's_intrinsic_charge_e": -0.21, "centre's_intrinsic_charge_e": 1.23, "atoms_Å": "Zr 0.000 0.000 0.000; C -0.409 -2.634 -2.606; C 0.050 -2.449 -1.188; C -0.813 -2.362 -0.135; H 0.292 -2.207 -3.318; H -1.390 -2.188 -2.764; H -0.496 -3.705 -2.802; H 0.756 -0.699 -1.575; H 1.078 -2.728 -0.988; H -0.493 -2.593 0.873; H -1.879 -2.279 -0.310; C -0.029 3.806 0.085; C 0.765 2.547 0.412; C 1.160 1.716 -0.807; H -0.905 3.559 -0.518; H 0.586 4.494 -0.494; H -0.372 4.321 0.982; H 1.635 2.784 1.026; H 0.122 1.967 1.132; H 2.235 1.577 -0.905; H 0.779 2.142 -1.736; C 3.255 -1.346 0.849; C 2.119 -1.706 1.804; C 1.082 -0.580 1.905; H 2.884 -1.151 -0.162; H 4.002 -2.138 0.783; H 3.761 -0.437 1.183; H 2.547 -1.945 2.783; H 1.648 -2.635 1.462; H 0.322 -0.826 2.662; H 1.587 0.320 2.288; C -3.494 -0.243 -1.961; C -2.244 0.503 -1.505; C -2.124 0.723 0.002; H -4.385 0.333 -1.713; H -3.493 -0.426 -3.037; H -3.579 -1.206 -1.456; H -2.169 1.457 -2.031; H -1.366 -0.067 -1.913; H -2.794 0.057 0.555; H -2.347 1.748 0.295"}}, "rates": {"method": "Transition-state theory for this one path, with no tunnelling or recrossing. It's capped where the step or its reverse would outrun the collisions of hard spheres 5 Å across. It's the forward rate alone, in the high-pressure limit, so a small molecule at a reactor's pressure can be far slower, and a surface far faster. The rates aren't checked against measurements, and an error of 10 kJ/mol changes one 8-fold at 300 °C. The methods share their entropies, whose error can be tenfold too, and isn't in the spread.", "200 °C": {"log10_of_the_rate_per_s": {"ωB97M-V": 1.6, "PBE0-D3(BJ)": 0.9, "r²SCAN-D4": 1.6, "ωB97M(2)": 1.6, "CCSD(T)": 1.6}, "spread_across_methods_in_powers_of_ten": 0.7, "in_ωB97M-V": {"set_by": "the saddle", "ΔH_kJ_per_mol": 86, "log10_of_the_prefactor_of_exp(−ΔH/RT)_per_s": 11.2}}, "300 °C": {"log10_of_the_rate_per_s": {"ωB97M-V": 3.5, "PBE0-D3(BJ)": 2.9, "r²SCAN-D4": 3.5, "ωB97M(2)": 3.5, "CCSD(T)": 3.5}, "spread_across_methods_in_powers_of_ten": 0.6, "in_ωB97M-V": {"set_by": "the saddle", "ΔH_kJ_per_mol": 86, "log10_of_the_prefactor_of_exp(−ΔH/RT)_per_s": 11.4}}, "400 °C": {"log10_of_the_rate_per_s": {"ωB97M-V": 4.9, "PBE0-D3(BJ)": 4.4, "r²SCAN-D4": 4.8, "ωB97M(2)": 4.9, "CCSD(T)": 4.9}, "spread_across_methods_in_powers_of_ten": 0.5, "in_ωB97M-V": {"set_by": "the saddle", "ΔH_kJ_per_mol": 86, "log10_of_the_prefactor_of_exp(−ΔH/RT)_per_s": 11.5}}}, "species": [{"species": "Zr(nPr)4", "name": "tetrapropylzirconium", "formula": "C12H28Zr", "spin": "singlet", "starts_relaxed": {"by the learned potential": 64, "by DFT, until clearly higher": 2}, "in_PBE0-D3(BJ)": {"bonds_to_the_centre": [{"ligand": "nPr", "count": 4, "distances_Å": {"Zr–C": 2.227}, "bond_order": 0.86, "relaxed_force_constant_N_per_m": 169, "ligand's_intrinsic_charge_e": -0.36}], "angles_degrees": {"C–Zr–C": [107, 108, 109, 111, 113]}, "centre's_charge_e": {"intrinsic": 1.44, "Bader": 2.18}, "dipole_moment_D": 0.37, "highest_filled_level_eV": -6.66, "orbital_gap_eV": 5.85, "zero_point_energy_kJ_per_mol": 962.0, "entropy_at_298_K_J_per_mol_K": 643, "strongest_harmonic_infrared_bands_[cm⁻¹,km/mol]": [[3010, 109], [3021, 131], [3032, 116], [3091, 122], [3115, 175]], "atoms_Å": "Zr 0.000 0.000 0.000; C 0.342 -0.851 -3.381; C 1.397 -1.483 -2.484; C 0.882 -1.742 -1.071; H 0.707 -0.703 -4.399; H 0.029 0.133 -3.010; H -0.552 -1.477 -3.434; H 2.274 -0.827 -2.445; H 1.748 -2.410 -2.953; H 1.668 -2.174 -0.435; H 0.077 -2.495 -1.102; C 3.310 1.320 -0.494; C 2.223 1.983 -1.326; C 0.863 1.950 -0.638; H 3.098 0.258 -0.324; H 3.395 1.795 0.487; H 4.287 1.379 -0.978; H 2.528 3.013 -1.547; H 2.159 1.484 -2.299; H 0.097 2.451 -1.248; H 0.911 2.523 0.304; C -0.015 0.610 4.557; C -0.385 0.720 3.083; C 0.412 -0.211 2.174; H -0.181 -0.407 4.921; H -0.604 1.291 5.176; H 1.041 0.844 4.708; H -0.248 1.761 2.765; H -1.456 0.521 2.971; H 1.491 -0.028 2.303; H 0.253 -1.260 2.468; C -2.827 2.322 0.342; C -2.914 1.244 -0.727; C -2.197 -0.042 -0.325; H -1.791 2.616 0.538; H -3.370 3.224 0.053; H -3.247 1.967 1.287; H -2.492 1.630 -1.662; H -3.971 1.050 -0.944; H -2.356 -0.828 -1.080; H -2.629 -0.436 0.609"}}, {"species": "ZrH(nPr)3", "name": "hydridotripropylzirconium", "formula": "C9H22Zr", "spin": "singlet", "starts_relaxed": {"by the learned potential": 60, "by DFT, until clearly higher": 2}, "in_PBE0-D3(BJ)": {"bonds_to_the_centre": [{"ligand": "H", "count": 1, "distances_Å": {"Zr–H": 1.878}, "bond_order": 0.83, "relaxed_force_constant_N_per_m": 146, "ligand's_intrinsic_charge_e": -0.33}, {"ligand": "nPr", "count": 3, "distances_Å": {"Zr–C": 2.215}, "bond_order": 0.87, "relaxed_force_constant_N_per_m": 169, "ligand's_intrinsic_charge_e": -0.35}], "angles_degrees": {"C–Zr–C": [107, 108, 114], "C–Zr–H": [104, 106, 118]}, "centre's_charge_e": {"intrinsic": 1.28, "Bader": 2.13}, "dipole_moment_D": 1.44, "highest_filled_level_eV": -6.76, "orbital_gap_eV": 5.94, "zero_point_energy_kJ_per_mol": 737.3, "entropy_at_298_K_J_per_mol_K": 542, "strongest_harmonic_infrared_bands_[cm⁻¹,km/mol]": [[695, 125], [1584, 292], [1595, 95], [3095, 118], [3116, 96]], "atoms_Å": "Zr 0.000 0.000 0.000; H -1.174 -1.345 -0.583; C 2.460 2.470 -0.859; C 1.953 1.618 -2.013; C 0.511 1.168 -1.811; H 3.484 2.812 -1.025; H 2.451 1.916 0.086; H 1.831 3.353 -0.720; H 2.061 2.185 -2.946; H 2.603 0.745 -2.128; H 0.160 0.547 -2.650; H -0.157 2.043 -1.785; C 2.573 -2.159 -1.267; C 2.929 -1.391 -0.003; C 1.712 -1.100 0.868; H 1.879 -1.597 -1.901; H 2.089 -3.107 -1.023; H 3.456 -2.379 -1.870; H 3.422 -0.451 -0.276; H 3.682 -1.961 0.555; H 1.235 -2.048 1.176; H 1.998 -0.590 1.799; C -3.090 1.651 0.590; C -2.089 0.788 1.340; C -0.732 1.422 1.522; H -4.013 1.112 0.373; H -2.675 1.996 -0.362; H -3.335 2.539 1.176; H -2.029 -0.184 0.739; H -2.512 0.419 2.277; H -0.294 1.262 2.508; H -0.706 2.483 1.274"}}, {"species": "propene", "name": "propene", "formula": "C3H6", "smiles": "C=CC", "spin": "singlet"}], "run_times": ["search over shapes, conformers and spins, with the learned potential OrbMol-v2, 3 runs (9 to 41 atoms): 18 to 682 s each on 4 vCPUs (AMD EPYC).", "PBE0-D3(BJ) relaxations and vibrations, in the DFT code, 2 runs (32 to 41 atoms): 404 to 587 s each on 16 vCPUs (AMD EPYC).", "single points in four functionals, with PBE0's charges and bond orders, in the DFT code, 4 runs (32 to 41 atoms): 195 to 375 s each on 16 vCPUs (AMD EPYC).", "PBE0-D3(BJ) relaxations and vibrations, in the DFT code (9 atoms): 12 s on 4 vCPUs (AMD EPYC).", "single points in four functionals, with PBE0's charges and bond orders, in the DFT code (9 atoms): 27 s on 4 vCPUs (AMD EPYC).", "PBE0 single points without and with spin–orbit coupling, in the DFT code, 3 runs (41 atoms): 36 to 44 s each on 16 vCPUs (AMD EPYC).", "CCSD(T) in a triple-zeta basis, and MP2 in a quadruple-zeta one, in the DFT code, 4 runs (32 to 41 atoms): 52 to 112 s each on one H200.", "PBE0 single points without and with spin–orbit coupling, in the DFT code (32 atoms): 28 s on 8 vCPUs (AMD EPYC).", "PBE0 single points without and with spin–orbit coupling, in the DFT code (9 atoms): 4 s on 4 vCPUs (AMD EPYC).", "CCSD(T) in a triple-zeta basis, and MP2 in a quadruple-zeta one, in the DFT code (9 atoms): 7 s on 8 vCPUs (AMD EPYC).", "search for the saddle point, with the learned potential OrbMol-v2 (41 atoms): 2,538 s on 4 vCPUs (AMD EPYC).", "PBE0-D3(BJ) saddle search and vibrations, in the DFT code (41 atoms): 314 s on 16 vCPUs (AMD EPYC).", "ωB97M-V saddle search, relaxations and vibrations, in the DFT code (41 atoms): 570 s on 32 vCPUs (AMD EPYC)."]}